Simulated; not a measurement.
{"series": "on bare Co(0001): a precursor of Si dissociates at its bond to Cl", "what_changes": "the rest of the precursor", "about": "These values are gathered from the members' own records, and the series may have further members that aren't given here. A pair of members is compared in the methods that have both. The methods disagree on it if two put it in opposite orders, each by more than any stated margin, and it's otherwise too close to tell if one is within that margin. Signs are counted likewise. A percentage is null where the mean size is within the margin. Agreement between methods doesn't show that they're right.", "quantities": [{"quantity": "the reaction energy, in eV", "methods_and_checks": ["Plane-wave PAW DFT on slabs in the DFT code, with no zero-point terms. A learned potential proposed the structures, r²SCAN+rVV10 converged them, and any other method is a single point on those. This sort of step missed our check against measurements. Against 10 barriers from the gas to the dissociation of H₂, CH₄ and NH₃ on elemental metals, derived from experiments, r²SCAN+rVV10 was off by 0.34 eV on average (55% of their mean size), and too low in 9. Of 24 differences over 0.3 eV between those cases, r²SCAN+rVV10 had the right sign in 24, and was off by 0.26 eV (35%) on average. Most of the references are for a rigid face, where ours relaxes. That of H₂ on Ru is on the way in from the gas, where ours is a later saddle. No precursor was checked. The methods' agreement is therefore also counted without them."], "members": [{"member": "SiCl₄", "note": "Its own record lists a doubt.", "r²SCAN+rVV10": -2.43, "rev-vdW-DF2": -2.13, "RPBE": -0.57}, {"member": "SiH₂Cl₂", "note": "Its own record lists a doubt.", "r²SCAN+rVV10": -2.58, "rev-vdW-DF2": -2.35, "RPBE": -1.14}], "agreement": {"margin": 0.03, "rev-vdW-DF2 against r²SCAN+rVV10": {"on_each_member's_sign": {"agree": 2, "disagree": 0}, "on_each_pair's_order": {"agree": 1, "disagree": 0}, "mean_difference": 0.265, "mean_absolute_difference_as_percent_of_the_mean_size": 10.6, "mean_absolute_difference_in_changes_between_members_as_percent_of_their_mean_size": 46.7}, "RPBE against r²SCAN+rVV10": {"on_each_member's_sign": {"agree": 2, "disagree": 0}, "on_each_pair's_order": {"agree": 1, "disagree": 0}, "mean_difference": 1.65, "mean_absolute_difference_as_percent_of_the_mean_size": 65.9, "mean_absolute_difference_in_changes_between_members_as_percent_of_their_mean_size": 280.0}}}]}